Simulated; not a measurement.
{"film": "amorphous In–Ga–Zn oxide (In:Ga:Zn = 3:1:1)", "defect": "an oxygen vacancy", "method": "Plane-wave PAW DFT in VASP 6.6.1, with the potentials In_d, Ga_d_GW, Zn, O and H, at 450 eV, in a periodic amorphous cell of about 72 metal atoms, made self-consistent at the one k-point (¼, ¼, ¼). Each run begins with a rough one in PBEsol, which in a charged cell gives a BRMIX warning, as it starts from neutral atoms. Every run is a single point at a structure that r²SCAN relaxed in our DFT code, in a cell that a learned potential had quenched. A defect's structure is a minimum from a search about one site. It needn't be the lowest there, nor its charge the stable one. The cell has one defect for about 100 O, and a uniform background cancels any charge. Its O are matched to the perfect film's by the least movement, which also names any vacant site, and a distance from the defect is from the nearest of that site and its H. The O K edge is the absorption of X-rays by one O's 1s electron, in the dipole approximation, as the mean of three polarisations. The cell is made self-consistent, without spin, with a whole 1s electron or half of one taken from that O and from the cell, in the meta-GGA r²SCAN or LAK. With that density held, the empty levels are found at four special k-points. A line's energy is its level, plus the cost in total energy of the whole hole in the same functional, plus one constant for each method, which puts crystalline ZnO's highest peak at 537.6 eV, the median of seven published spectra, which span 1.1 eV. Lines are Gaussians, 1 eV wide at half height, and there are no vibrations or excitations of a second electron. Everything is for 528 to 548 eV. The edge is where the cross-section first reaches 0.25 Mb, the mean energy is weighted by it, and a peak is a maximum that stands out by 3% of the highest. An initial-state shift is the depth of r²SCAN's 1s level with no hole, less the mean in the perfect cell. For that, the levels of the half of the atoms that lie furthest from the defect are aligned with the perfect cell's. The O is the hydroxyl's, or at a vacancy the one within 4 Å whose level the vacancy changes most, up or down. It's compared with the O at the same site of the perfect film. A film's spectrum would be the mean over all its O. The initial-state shifts aren't corrected for the charged defect's periodic images or background. In, Ga and Zn count as bonded to O within 2.65, 2.35 and 2.5 Å, and to H within 2.45, 2.2 and 2.25, and H to O within 1.3.", "film's_making": "The film is modelled by 8 cubic, periodic and stoichiometric cells of 168 atoms, with no surface and no hydrogen of their own. A learned potential cooled each from a melt, at 10 K/ps from 1,900 to 700 K, at no pressure. r²SCAN relaxed the cells to zero pressure, though a cube keeps a shear stress of about 1 GPa, and aged them: it put a vacancy (neutral, and +2) or a proton at each O, or a hydride beside each metal atom, relaxed, undid that and relaxed again, and kept any form that was over 0.04 eV lower with no O–O or metal–metal bond. A wider search can still find lower ones. A sputtered or ALD film isn't made so, and its structure may differ.", "known_errors": "At three sites in r²SCAN with a whole hole, a 3×3×3 mesh in place of the four k-points changed the cross-section by 1% on average, and moved the edge and peaks by at most 0.1 eV, though a faint peak can come or go. No larger cell was tried, and no second code has repeated a spectrum.", "lab_check": "Six measured peaks of crystalline β-Ga₂O₃, In₂O₃ and Mg(OH)₂ were compared with our nearest ones. On the scale that we had fixed beforehand, from the highest peaks of ZnO and MgO, r²SCAN's with a whole hole were 1.0 eV off on average, or 30% of the peaks' spacing, which misses our bar of 15%. That matched different peaks of MgO, so after seeing the spectra we set the scale here on ZnO alone. On it the miss is 0.5 eV (15%) with a whole hole in either functional, which is no fresh test. Half a hole does as well on the oxides, but gives no separate first peak in the hydroxide. The heights weren't checked, and we found no measured spectrum of a film like these or of a defect.", "series": "O K edges: oxygen vacancies in amorphous In–Ga–Zn oxide (In:Ga:Zn = 3:1:1)", "cell": {"name": "cell 4, site 93", "atoms_with_no_defect": "In42 Ga14 Zn14 O98", "side_Å": 13.01, "film's_density_g/cm³": 6.27}, "charge": "+2", "metals_about_the_vacant_site_in_the_perfect_film": "In3", "atoms_within_4_Å_of_the_defect_or_described_below,_by_their_numbers_in_this_cell,_xyz_in_Å": "the vacant site: 0.00 0.00 0.00; O 70: 1.81 -0.25 0.13; In 32: -1.13 -0.97 1.48; In 41: 1.04 -1.10 -1.58; O 132: -2.04 0.78 0.60; In 16: -0.87 2.08 -0.57; O 106: 0.92 1.51 -1.65; O 108: 0.48 -2.20 1.65; O 100: -0.67 -1.16 -2.78; In 3: 2.65 1.69 -0.43; O 87: -0.40 2.70 1.74; In 25: 2.39 -1.29 1.83; O 139: -0.99 0.22 3.19; O 140: -2.24 1.46 -2.08; Zn 63: 1.11 1.79 2.78; O 123: -2.93 -1.89 1.52; O 107: 1.20 -3.23 -1.63; In 24: -2.23 1.86 2.58; O 127: 2.62 2.49 1.46", "O": "atom 132", "is": "the most changed O within 4 Å", "neighbours_(and_how_many_O_each_metal_has)": "In at 2.10 Å (5 O), In at 2.16 Å (4 O), In at 2.26 Å (6 O), In at 2.45 Å (6 O)", "from_the_defect_Å": 2.27, "in_the_perfect_film": "In at 2.09 Å (6 O), In at 2.14 Å (6 O), In at 2.18 Å (6 O), In at 2.48 Å (5 O)", "moved_from_there_Å": 0.45, "initial-state_shift_in_r²SCAN_eV": 0.6, "of_which_the_change_from_the_perfect_film_eV": 1.09, "absorption_in_the_perfect_film": {"cross-section_in_Mb_at_every_0.5_eV_from_528_eV": {"r²SCAN, whole hole": "0.00 0.00 0.00 0.00 0.01 0.05 0.14 0.28 0.50 0.76 0.87 0.77 0.70 0.66 0.62 0.58 0.58 0.65 0.74 0.84 0.88 0.81 0.71 0.65 0.60 0.57 0.52 0.47 0.42 0.35 0.32 0.32 0.31 0.30 0.28 0.28 0.28 0.27 0.28 0.32 0.35", "r²SCAN, half a hole": "0.00 0.00 0.00 0.02 0.05 0.11 0.20 0.34 0.54 0.75 0.81 0.82 0.83 0.76 0.66 0.61 0.65 0.73 0.86 0.98 1.01 0.95 0.87 0.82 0.79 0.76 0.71 0.64 0.52 0.45 0.43 0.40 0.37 0.34 0.33 0.33 0.31 0.31 0.34 0.35 0.37", "LAK, whole hole": "0.00 0.00 0.00 0.00 0.02 0.06 0.15 0.29 0.50 0.73 0.81 0.73 0.71 0.71 0.65 0.58 0.57 0.62 0.70 0.78 0.83 0.76 0.67 0.62 0.58 0.54 0.51 0.47 0.43 0.35 0.32 0.32 0.32 0.29 0.28 0.28 0.27 0.26 0.28 0.33 0.35"}, "peaks_in_eV_(and_Mb)": {"r²SCAN, whole hole": "532.9 (0.87), 537.9 (0.89)", "r²SCAN, half a hole": "533.8 (0.83), 537.8 (1.02)", "LAK, whole hole": "532.9 (0.81), 537.9 (0.83)"}, "edge_eV": {"r²SCAN, whole hole": 531.41, "r²SCAN, half a hole": 531.19, "LAK, whole hole": 531.37}, "mean_energy_eV": {"r²SCAN, whole hole": 538.24, "r²SCAN, half a hole": 538.39, "LAK, whole hole": 538.25}}, "absorption_with_the_defect": {"cross-section_in_Mb_at_every_0.5_eV_from_528_eV": {"r²SCAN, whole hole": "0.00 0.00 0.00 0.01 0.07 0.18 0.28 0.52 0.84 0.97 0.92 0.80 0.63 0.55 0.54 0.50 0.49 0.48 0.51 0.55 0.59 0.62 0.60 0.58 0.55 0.52 0.53 0.54 0.51 0.46 0.42 0.41 0.41 0.39 0.36 0.34 0.34 0.34 0.34 0.34 0.37", "r²SCAN, half a hole": "0.00 0.00 0.00 0.03 0.12 0.24 0.40 0.63 0.88 1.02 1.05 0.97 0.81 0.71 0.66 0.63 0.59 0.57 0.59 0.64 0.70 0.71 0.69 0.67 0.63 0.64 0.69 0.67 0.60 0.54 0.51 0.51 0.49 0.44 0.41 0.38 0.39 0.38 0.38 0.40 0.43", "LAK, whole hole": "0.00 0.00 0.00 0.02 0.12 0.21 0.29 0.56 0.83 0.90 0.86 0.77 0.62 0.57 0.55 0.50 0.47 0.46 0.49 0.54 0.56 0.58 0.57 0.54 0.50 0.49 0.50 0.53 0.52 0.47 0.43 0.42 0.41 0.39 0.36 0.34 0.33 0.34 0.34 0.34 0.37"}, "peaks_in_eV_(and_Mb)": {"r²SCAN, whole hole": "532.5 (0.97), 538.5 (0.62)", "r²SCAN, half a hole": "532.9 (1.05), 538.3 (0.71), 541.1 (0.69)", "LAK, whole hole": "532.4 (0.90), 538.6 (0.58), 541.6 (0.53)"}, "edge_eV": {"r²SCAN, whole hole": 530.88, "r²SCAN, half a hole": 530.54, "LAK, whole hole": 530.84}, "mean_energy_eV": {"r²SCAN, whole hole": 538.24, "r²SCAN, half a hole": 538.2, "LAK, whole hole": 538.22}}, "change_from_the_perfect_film_eV": {"edge": {"r²SCAN, whole hole": -0.53, "r²SCAN, half a hole": -0.66, "LAK, whole hole": -0.53}, "mean energy": {"r²SCAN, whole hole": -0.01, "r²SCAN, half a hole": -0.19, "LAK, whole hole": -0.03}}, "run_times": ["r²SCAN ground state, with core levels and field gradients, in VASP, 2 runs (167 to 168 atoms): 842 to 1,040 s each on 16 vCPUs (AMD EPYC, Intel Xeon).", "r²SCAN single point with a core hole, and its absorption at that density, in VASP, 2 runs (167 to 168 atoms): 2,159 to 2,162 s each on 16 vCPUs (AMD EPYC, Intel Xeon).", "r²SCAN single point with half a core hole, and its absorption at that density, in VASP, 2 runs (167 to 168 atoms): 1,376 to 2,117 s each on 16 vCPUs (Intel Xeon).", "LAK single point with a core hole, and its absorption at that density, in VASP, 2 runs (167 to 168 atoms): 2,496 to 3,127 s each on 16 vCPUs (AMD EPYC).", "LAK ground state, with core levels and field gradients, in VASP, 2 runs (167 to 168 atoms): 495 to 1,136 s each on 16 vCPUs (Intel Xeon)."]}